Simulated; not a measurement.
{"formula": "NaNd(SO4)2·H2O", "space_group": "P3_121", "property": "effective masses", "method": {"name": "r²SCAN without spin–orbit coupling or phonons, as the bare bands' conductivity masses, averaged over each edge's carriers at 300 K", "program": "Our DFT code and BoltzTraP2 26.3.1"}, "notes": ["A carrier's mass is the harmonic mean over directions.", "The distance to the next band is the least at one k-point, among the states within 0.1 eV of the edge.", "Real 4f levels, which are left out, can lie within the gap, and then take the place of a band edge.", "Values are capped at 50 mₑ. A heavier mass is only rough, and the interpolation's noise can make it far too light.", "The remaining notes are on the crystal's structure and ground state.", "Nd is calculated as trivalent, with its 4f electrons held in the core, so their moment and levels are left out. Its PAW file is pslibrary's, regenerated with an added f projector that was set by agreement with VASP.", "The gap in r²SCAN is usually too narrow, but the 4f levels that are left out, above all Pr's and Tb's, can really lie inside a wide gap, and make the real one narrower still."], "caution": "Some of these results are doubtful; see the notes after them.", "values": {"electron_mass_mₑ": 0.59, "electron_masses_by_direction_mₑ": {"in the ab plane": 0.61, "along c": 0.56}, "electron_density_of_states_mass_mₑ": 0.58, "effective_density_of_conduction_states_at_300_K_per_cm3": 1.1e+19, "conduction_bottom_at": "Γ", "distance_to_the_next_conduction_band_eV": 0.29, "hole_mass_mₑ": 11, "hole_masses_by_direction_mₑ": {"in the ab plane": 8.1, "along c": "over 50"}, "hole_density_of_states_mass_mₑ": 15, "effective_density_of_valence_states_at_300_K_per_cm3": 1.5e+21, "valence_top_at": "Γ", "distance_to_the_next_valence_band_eV": 0.0}, "structure": {"cell": {"a": 6.985, "c": 12.846}, "sites": [["Na", "3a", 0.4738, 0, "1/3"], ["Nd", "3b", 0.4356, 0, "5/6"], ["H", "6c", 0.0532, 0.9516, 0.5361], ["S", "6c", 0.0125, 0.4553, 0.4107], ["O", "3b", 0.081, 0, "5/6"], ["O", "6c", 0.1209, 0.6195, 0.8476], ["O", "6c", 0.1304, 0.391, 0.989], ["O", "6c", 0.1336, 0.6429, 0.338], ["O", "6c", 0.1653, 0.4093, 0.4708]], "relaxed_in": "r²SCAN", "starting_structure": "a measured one from the Crystallography Open Database"}, "ground_state": {"method": "r²SCAN", "program": "our DFT code", "energy_above_hull_meV_per_atom": 0, "magnetic_order_without_4f_moments": "none"}, "notes_on_the_results": {"notes": ["Holes, whose edge lies at Γ: 8.13 mₑ in the ab plane and 64 along c, with a harmonic mean of 11.5. Their density-of-states mass, with all bands and valleys, is 15.4 mₑ. At the edge's own wavevector, the next band lies 0.06 eV lower. Among the states within 0.1 eV of the edge, that vertical distance falls to zero."], "on_the_method": {"known_error": "We have no test on bands as narrow as its holes', whose masses depend strongly on the functional, and whose real carriers often hop as small polarons."}}, "run_times": {"this_property": ["Our DFT code, r²SCAN single point with band energies, 5 runs (45 atoms, 36 k-points): from 31 s (bands at 24 k-points) to 3.6 min (bands at 320 k-points) on 16 vCPUs (AMD EPYC), summing to 8.6 min.", "BoltzTraP2, band interpolation and Boltzmann transport (45 atoms, 18 bands, 141 irreducible k-points): 6 s on 4 vCPUs (AMD EPYC).", "Together these used 2.3 vCPU-hours."]}}